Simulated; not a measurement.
{"formula": "BaPd2Se4", "space_group": "P2_1/m", "property": "surface energy and band edges", "of": {"face": "(2 0 1)", "termination": "3 Se, with BaPdSe at 0.14 Å beneath it as cut"}, "method": {"name": "r²SCAN+rVV10 on a slab, with HSE06 for the band edges that are marked so", "program": "dft", "known_error": "In our tests on ten faces, ionisation energies were on average 0.4 eV off in HSE06 and 0.8 in r²SCAN, and up to 1.1 and 1.7 too low (MgO), and seven faces' affinities 0.3 and 0.4 eV off on average, and up to 0.9 and 1.2; the surface energy is untested."}, "notes": ["The band edges given are the crystal's own.", "Broken Se–Se bonds may be left dangling, and a face that rebonds can have a far lower energy and other band edges.", "The surface stress is rough: in our test on one face of a metal, it went from 0.8 to 1.9 N/m with the mesh and the thickness.", "The cut breaks 6.0 Ba–Se (3.43 to 3.53 Å), 3.0 Pd–Se (2.45 Å) and 1.5 Se–Se (2.41 Å) bonds per nm², besides 3.0 Pd–Se (3.15 to 3.40 Å) contacts, for the two new faces together.", "The slab is bare and stoichiometric. A learned potential (PET-OMat) chose its cut and starting positions, from which r²SCAN+rVV10 relaxed it, with its middle held. A reconstruction may have been missed."], "caution": "Some of these results are doubtful; see the notes after them.", "structure": {"cell": {"a": 6.961, "b": 7.073, "c": 7.579, "beta": 110.27}, "sites": [["Ba", "2e", 0.2805, 0.25, 0.4882], ["Pd", "2a", 0, 0, 0], ["Pd", "2e", 0.5192, 0.25, 0.0143], ["Se", "2e", 0.0443, 0.25, 0.7938], ["Se", "2e", 0.7863, 0.25, 0.4849], ["Se", "4f", 0.3724, 0.0018, 0.1533]], "relaxed_in": "r²SCAN+rVV10", "starting_structure": "a calculated one, made by putting other elements into a structure from the Materials Project or the Crystallography Open Database and relaxing it with the learned potential PET-OMat", "slab": {"atoms": 84, "thickness_A": 15.8, "surface_cell": {"a": 7.07, "b": 18.74, "gamma": 90.0}}}, "values": {"surface_energy_J_per_m2": 0.81, "ionisation_energy_eV": 5.3, "electron_affinity_eV": 4.62, "ionisation_energy_hse06_eV": 5.6, "electron_affinity_hse06_eV": 4.47, "work_function_eV": 5.02, "gap_at_face_eV": 0.0, "tensile_surface_stress_averaged_over_directions_N_per_m": 0.7, "outer_atoms_move_out_from_slab_middle_A": {"Se": 0.31}}, "ground_state": {"method": "r²SCAN+rVV10", "program": "dft", "energy_above_hull_meV_per_atom": 0, "magnetic_order": "none"}, "notes_on_the_results": {"notes": ["Relaxing forms new Pd–Se bonds of 2.59 Å in place of severed ones.", "The face has states of its own at the Fermi level. Moments or a larger reconstruction could open a gap and lower the energy.", "HSE06 was run on a mesh that is coarse for a slab with no gap, so its band edges are less sure.", "Another cut of this face gives 0.62 J/m².", "The remaining notes are on the crystal's structure and ground state.", "At its size, the gap in r²SCAN+rVV10 is typically 20 to 40% too narrow, by our tests, and can be under half the real one."]}, "run_times": {"this_property": ["The learned potential PET-OMat, first guess at the structure, which DFT may not use (14 atoms): 13 s on 4 vCPUs (AMD EPYC).", "The learned potential PET-OMat, screening and relaxations of candidate slabs, 3 runs (at most 128 atoms): from 85 s (1 face) to 8.0 min (16 faces) on 16 vCPUs, summing to 11 min.", "r²SCAN+rVV10 relaxation in a fixed cell, 12 runs (cell with vacuum): from 26 s (28 atoms, 16 k-points, 5 steps) to 3.7 min (84 atoms, 18 k-points, 8 steps) on 16 vCPUs (AMD EPYC), summing to 25 min.", "r²SCAN+rVV10 single point, 19 runs: from 9 s (14 atoms, 100 k-points) to 6.0 min (84 atoms, 32 k-points, cell with vacuum) on 16 vCPUs, summing to 22 min.", "r²SCAN+rVV10 single point with band energies, 4 runs (cell with vacuum): from 47 s (42 atoms, 20 k-points, bands at 16 k-points) to 5.5 min (84 atoms, 32 k-points, bands at 17 k-points) on 16 vCPUs (AMD EPYC), summing to 13 min.", "r²SCAN+rVV10 single point with band energies, 2 runs (14 atoms, bands at 1 k-point): 14 s (40 k-points) and 15 s (48 k-points) on 4 vCPUs (AMD EPYC).", "HSE06 single point with band energies (14 atoms, 40 k-points, bands at 2 k-points): 96 s on 16 vCPUs (Intel Xeon).", "HSE06 single point (14 atoms, 40 k-points): 2.9 min on 16 vCPUs (AMD EPYC).", "HSE06 single point, 4 runs (cell with vacuum): from 73 s (28 atoms, 9 k-points) to 23 min (56 atoms, 6 k-points) on 16 vCPUs, summing to 38 min.", "Together these used 30 vCPU-hours.", "These runs were for 5 cuts of its faces together."]}}